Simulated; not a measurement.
{"formula": "Na3CuF6", "space_group": "P2_1/c", "property": "magnetic ordering temperature, exchange couplings and magnons", "method": {"name": "r²SCAN fit to collinear orders' energies, with a classical Monte Carlo", "program": "The DFT code and UppASD 6.0.2", "known_error": "Our tests had too few crystals with such spins to give its error."}, "notes": ["These values belong to the calculated collinear order, which may well not be the real one, and another order would have others.", "The couplings are from the energies of collinear orders, with the relaxed crystal held. 17 runs were made, in cells of up to 40 atoms. The k-meshes have 18 to 36 points.", "The Curie–Weiss temperature is much rougher than an ordering temperature, and can have the wrong sign where couplings compete.", "With the same couplings, quantum spins S would have mean-field and Curie–Weiss temperatures (S + 1)/S times as large as these classical ones.", "The remaining notes are on the crystal's structure and ground state.", "r²SCAN can choose the wrong magnetic order, or give one to a crystal that really has none."], "caution": "Some of these results are doubtful; see the notes after them.", "values": {"curie_temperature_K": null}, "structure": {"cell": {"a": 5.402, "b": 5.675, "c": 9.448, "beta": 124.46}, "sites": [["Na", "2a", 0, 0, 0], ["Na", "4e", 0.2251, 0.0639, 0.7453], ["Cu", "2d", 0.5, 0, 0.5], ["F", "4e", 0.1631, 0.1779, 0.4471], ["F", "4e", 0.2611, 0.7234, 0.4288], ["F", "4e", 0.3925, 0.0534, 0.2741]], "relaxed_in": "r²SCAN", "starting_structure": "a calculated one from the Materials Project"}, "ground_state": {"method": "r²SCAN", "program": "dft", "energy_above_hull_meV_per_atom": 0, "magnetic_order": "ferromagnetic", "kind_of_order_is_decided_in_this_method": false}, "notes_on_the_results": {"notes": ["This fit gave KCuF₃ five times its measured temperature, so with spins on Cu none of the figures below is given as a value.", "They are fitted to E = −Σ J e·e over pairs of unit vectors, so a positive J favours parallel spins. There are 6 couplings, out to 7.8 Å, which take in those of longer bonds. The fit has no separate term for one bond within that reach, at 7.83 Å, so its coupling is either missing or taken in by others. The fit misses the energies by 0.00 meV per spin, where those energies span 0.81 meV per spin. The spins are Cu 2.0 μB, by the orders' net moments.", "The chief couplings in meV, each with the first atom's number of such neighbours: Cu–Cu +0.06 (2 at 5.40 Å), +0.08 (4 at 5.51 Å), +0.13 (4 at 5.54 Å), −0.05 (2 at 5.67 Å), +0.01 (2 at 7.79 Å), 0.00 (2 at 7.83 Å).", "All of one atom's couplings add up to: Cu +0.83 meV.", "In the model this order is stable against every small turn, so no spiral, canting or other order lies lower.", "In a classical Monte Carlo (UppASD) it orders at 2.4 K, against 3.2 K in mean field. The Curie–Weiss temperature is +3.2 K for these classical spins.", "Magnons, by UppASD's linear spin-wave theory without anisotropy: their band is 1.6 meV wide, and the stiffness D of ħω = Dq² is 3.5 meV Å², the geometric mean of three principal values that run from 1.4 to 7.0. That is an exchange stiffness A of 0.02 pJ/m.", "The remaining notes are on the crystal's structure and ground state.", "The magnetic order is undecided, since the lowest states are too close to rank with confidence.", "The gap depends on the order: in r²SCAN and on the same k-points, another state, with opposed spins and no net moment, has a gap that is 0.07 eV wider.", "Without a U, the gap in r²SCAN of a compound with moments on an open d shell can be several times too narrow."]}, "run_times": {"this_property": ["r²SCAN single point, 16 runs (spin-polarised): from 5 s (20 atoms, 36 k-points) to 27 s (40 atoms, 3×3×3 k-mesh) on 16 vCPUs, summing to 4.4 min.", "r²SCAN single point (20 atoms, 36 k-points, spin-polarised): 26 s on 4 vCPUs (Intel Xeon).", "UppASD, classical Heisenberg Monte Carlo temperature scan with the model's ground state and spin waves (2 spins and 16 couplings per cell, supercells of some thousands of spins): 21 s on 16 vCPUs (AMD EPYC).", "Together these used 77 vCPU-minutes."]}}